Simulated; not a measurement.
{"formula": "La5RuAg4", "space_group": "P4/mmm", "property": "Mössbauer parameters", "of": {"nucleus": "99Ru"}, "method": {"name": "r²SCAN", "program": "dft", "known_error": "In our tests its isomer shifts missed 11 measured ones by 0.06 mm/s on average, of a range of 1.9."}, "notes": ["The parameters are for atoms at rest. Velocities are for the γ ray of 89.4 keV. The coupling is eQVzz, for the excited level's tabulated quadrupole moment Q of +231 mb (Stone, IAEA, INDC(NDS)-0833, 2021).", "The hyperfine field rests on the calculated magnetic order, leaves out its orbital and dipolar parts, which can be as large, and isn't given as a value. In our tests on two oxides, with parallel spins, it was 0.9 and 2.9 times the measured one.", "The isomer shift is against Ru metal, from the density at the nucleus by a straight line that is fitted to the measured shifts of 11 sites. Four of those are complex ions, which we calculated in salts of our own choice. We haven't compared this nucleus's calculated couplings with measured ones.", "The gradients are those of the magnetic state, whose order, uneven filling of the orbitals or slight distortion can give a site a gradient or an asymmetry that the structure's symmetry forbids."], "caution": "Some of these results are doubtful; see the notes after them.", "structure": {"cell": {"a": 3.687, "c": 19.564}, "sites": [["La", "1a", 0, 0, 0], ["La", "2g", 0, 0, 0.2046], ["La", "2g", 0, 0, 0.4141], ["Ru", "1d", 0.5, 0.5, 0.5], ["Ag", "2h", 0.5, 0.5, 0.1025], ["Ag", "2h", 0.5, 0.5, 0.3055]], "relaxed_in": "r²SCAN", "starting_structure": "a calculated one from the Alexandria database"}, "values": {"sites": {"Ru": {"isomer_shift_mm_per_s": 0.02, "quadrupole_coupling_mm_per_s": 0.06, "Vzz_1e21_V_per_m2": 0.78, "asymmetry": 0, "Vzz_axis": "along c", "contact_hyperfine_field_T": null}}}, "ground_state": {"method": "r²SCAN", "program": "dft", "energy_above_hull_meV_per_atom": 59, "magnetic_order": "ferromagnetic", "kind_of_order_is_decided_in_this_method": false}, "notes_on_the_results": {"notes": ["At Ru, a coarser mesh of k-points changes the quadrupole coupling by 0.01 mm/s.", "At Ru the calculation gives a contact hyperfine field of +12.0 T, counted as positive along the crystal's net spin moment.", "By Löwdin's projections, Ru's d orbitals hold 7.47 electrons, and dxy + dx²−y² − (dxz + dyz)/2 − dz² is −0.08, with z along the axis of Vzz. These counts move charge from anions to cations, so they compare only between sites with like neighbours, and to about 0.03 electron. A positive imbalance makes Vzz more positive, but uneven p orbitals, which aren't counted, often outweigh it.", "The remaining notes are on the crystal's structure and ground state.", "The magnetic order is undecided, since the lowest states are too close to rank with confidence. DFT often gives a metal weak moments that the real one lacks, so this one's may not be real.", "The ground state leaves out spin–orbit coupling, which is strong on Ru, and can change or remove the moments, and with them the order and any gap."]}, "run_times": {"this_property": ["r²SCAN single point with electric field gradients, 2 runs (10 atoms, spin-polarised): 2.1 min (1,452 k-points) and 6.2 min (864 k-points) on 16 vCPUs (AMD EPYC).", "r²SCAN single point (10 atoms, 392 k-points, spin-polarised): 59 s on 16 vCPUs (AMD EPYC).", "Together these used 2.5 vCPU-hours."]}}